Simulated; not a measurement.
{"film": "amorphous In–Zn oxide (In:Zn = 1:5)", "defect": "one H in an oxygen vacancy", "method": "Plane-wave PAW DFT in VASP 6.6.1, with the potentials In_d, Ga_d_GW, Zn, O and H, at 450 eV, in a periodic amorphous cell of about 72 metal atoms, made self-consistent at the one k-point (¼, ¼, ¼). Each run begins with a rough one in PBEsol, which in a charged cell gives a BRMIX warning, as it starts from neutral atoms. Every run is a single point at a structure that r²SCAN relaxed in our DFT code, in a cell that a learned potential had quenched. A defect's structure is a minimum from a search about one site. It needn't be the lowest there, nor its charge the stable one. The cell has one defect for about 100 O, and a uniform background cancels any charge. Its O are matched to the perfect film's by the least movement, which also names any vacant site, and a distance from the defect is from the nearest of that site and its H. r²SCAN and LAK are meta-GGAs, and HSE06 is a screened hybrid. A shift is a core electron's binding energy, as XPS sees it, less its element's mean in the perfect cell. An initial-state shift has no hole, and is that of the depth of r²SCAN's 1s level, for the metals too. A shift with the hole comes from the cost in total energy of taking an electron from one atom's O 1s, In 3d, Ga 2p or Zn 2p shell and out of the cell, while the valence electrons relax, without spin, and the atoms and the other core electrons are held. That cost less the 1s level's depth is set against its mean over eight O, or two atoms of that metal, drawn at random from the perfect cell, and the difference is added to the initial-state shift. A defect's cell is aligned with the perfect one on the levels of the half of the atoms that lie furthest from the defect. The atoms described are any hydroxyl's O, the nearest metal to any H on metal and, where electrons are trapped, the nearby metal or pair of metals whose spheres gain most s electrons in r²SCAN. Beside an H, those must also match the metals that hold the electrons in our DFT code. If that leaves no O or no metal, the most changed one is added, which is that within 4 Å whose 1s level the defect moves most, up or down. In, Ga and Zn count as bonded to O within 2.65, 2.35 and 2.5 Å, and to H within 2.45, 2.2 and 2.25, and H to O within 1.3.", "film's_making": "The film is modelled by 6 cubic, periodic and stoichiometric cells of 150 atoms, with no surface and no hydrogen of their own. A learned potential cooled each from a melt, at 30 K/ps from 1,900 to 700 K, at no pressure. Most compositions were cooled more slowly, but those like this one then tend to crystallise. 2 more of this film's cells were dropped for beginning to crystallise. r²SCAN relaxed the cells to zero pressure, though a cube keeps a shear stress of about 1 GPa, and aged them: it put a vacancy (neutral, and +2) or a proton at each O, or a hydride beside each metal atom, relaxed, undid that and relaxed again, and kept any form that was over 0.04 eV lower with no O–O or metal–metal bond. A wider search can still find lower ones. A sputtered or ALD film isn't made so, and its structure may differ.", "known_errors": "An initial-state shift can have the wrong sign beside a defect: in our first 450 or so defects, r²SCAN's hole added 0.4 to 1.0 eV at a hydroxyl, and took 0.3 to 1.0 eV from a metal with trapped electrons, 0.2 ± 0.1 from a hydride's metal and 0.1 ± 0.2 from an O beside a vacancy. Beside a charged defect that was alone, with no free carriers, the shifts would be roughly 0.2 eV higher for each positive charge and lower for each negative one, which can be 100% of them, and that isn't added. The few drawn atoms leave the zero of the shifts with a hole unsure by about 0.04 eV, or 8% of a shift of 0.5 eV. In five defects' cells, a cutoff of 600 eV or four k-points moved r²SCAN's shifts by at most 0.01 eV, or 2% of their mean size. Between gases, such shifts were within about 5% of those of PySCF with all electrons, though each metal had only two or three gases. No larger cell was tried, and no second code has repeated a film.", "lab_check": "Against hydroxyls' measured O 1s shifts in eight crystalline hydroxides and oxyhydroxides, r²SCAN's were 14% (0.16 eV) off on average, mostly too small, which passes our bar of 25%. LAK's and HSE06's were 12% off. In amorphous InGaZnO₄, ZnGa₂O₄ and ZnAl₂O₄, seven separations of O 1s from a metal's line, less the same in that metal's own oxide, were 92% (0.23 eV) off in r²SCAN, which misses that bar, though the sources themselves scatter by 0.1 to 0.3 eV. The shifts of metal–metal bonds in GaSe and InSe had the right sign and were 33% too small, but are too few for a test. No shift at a vacancy or a hydride was checked.", "series": "XPS shifts: single H atoms in oxygen vacancies in amorphous In–Zn oxide (In:Zn = 1:5)", "cell": {"name": "cell 3, site 128", "atoms_with_no_defect": "In12 Zn60 O78", "side_Å": 12.24, "film's_density_g/cm³": 5.92}, "charge": "−1", "hydrogen_is": "H on metal", "metals_about_the_vacant_site_in_the_perfect_film": "In2Zn2", "atoms_within_4_Å_of_the_defect_or_described_below,_by_their_numbers_in_this_cell,_xyz_in_Å": "the vacant site: -0.47 0.14 -0.28; H 149: 0.00 0.00 0.00; Zn 48: -0.16 -1.25 1.06; Zn 31: 0.16 1.80 0.17; In 11: -2.65 0.81 -0.65; In 2: 1.74 -0.19 -1.77; O 107: 1.68 1.78 -1.05; O 145: 2.42 -1.24 -0.07; O 112: 0.54 1.73 2.08; O 80: 0.28 -1.54 -2.59; O 87: 1.07 -1.13 2.64; O 99: -1.96 -1.56 1.78; O 86: -2.66 1.57 1.36; O 118: 0.01 -3.08 0.30; O 105: -0.65 2.26 -2.61; Zn 44: 2.79 -0.47 1.75; Zn 41: -0.59 -2.97 -1.57; O 72: -0.40 3.70 0.12; Zn 40: -2.82 0.02 2.54; Zn 25: -1.43 -1.04 -3.62; Zn 22: 1.95 -3.12 0.26; Zn 27: 0.50 0.44 3.63; Zn 19: -1.25 2.29 2.63; O 76: -2.59 -3.03 -1.22; Zn 14: -3.32 -2.45 0.52", "about_this_form": ["In r²SCAN this form's highest filled level lies over the conduction edge or within 0.3 eV of it, so in a larger cell the band may take its electrons.", "Its H is bonded as at charge +1, and metals nearby trap the two further electrons. Except in Ga-rich films with no In, such forms nearly always lie over their site's form at +1 in HSE06, even with the Fermi level at the conduction edge."], "atoms": [{"line": "O 1s of atom 86", "is": "the most changed O within 4 Å", "neighbours_(and_how_many_O_each_metal_has)": "Zn at 1.96 Å (4 O), Zn at 1.97 Å (4 O), Zn at 2.02 Å (4 O), In at 2.15 Å (3 O)", "from_the_defect_Å": 3.09, "in_the_perfect_film": "Zn at 1.99 Å (4 O), Zn at 2.00 Å (4 O), Zn at 2.06 Å (4 O), In at 2.08 Å (5 O)", "moved_from_there_Å": 0.12, "initial-state_shift_in_r²SCAN_eV": -0.06, "of_which_the_change_from_the_perfect_film_eV": -0.33, "shift_with_the_hole_eV": {"r²SCAN": -0.31, "LAK": -0.34, "HSE06": -0.38}}, {"line": "Zn 2p of atom 48", "is": "the nearest metal to an H on metal", "neighbours": "O at 1.97, 1.98 and 2.01 Å; H at 1.64 Å; nearest metal Zn at 2.93 Å", "from_the_defect_Å": 1.64, "in_the_perfect_film": "O at 1.98, 1.98, 1.99 and 2.00 Å; nearest metal Zn at 2.94 Å", "moved_from_there_Å": 0.07, "initial-state_shift_in_r²SCAN_eV": 0.42, "of_which_the_change_from_the_perfect_film_eV": 0.59, "shift_with_the_hole_eV": {"r²SCAN": 0.07, "LAK": 0.05, "HSE06": 0.02}}, {"line": "In 3d of atom 11", "is": "a metal with a share of the trapped electrons", "neighbours": "O at 2.15, 2.25 and 2.48 Å; nearest metal Zn at 2.71 Å", "from_the_defect_Å": 2.31, "in_the_perfect_film": "O at 2.08, 2.11, 2.16, 2.23 and 2.28 Å; nearest metal Zn at 2.70 Å", "moved_from_there_Å": 0.25, "s_electrons_gained_in_r²SCAN": 0.33, "initial-state_shift_in_r²SCAN_eV": 0.1, "of_which_the_change_from_the_perfect_film_eV": -0.28, "shift_with_the_hole_eV": {"r²SCAN": -0.77, "LAK": -0.78, "HSE06": -0.84}}], "other_atoms_within_4_Å": {"columns": "the atom (and its neighbours), its distance from the defect in Å, its initial-state shift in r²SCAN, and the change in that from the perfect film, in eV", "rows": ["Zn 31 (3 O and 1 H, was 4 O) 1.81 0.43 0.59", "In 2 (5 O) 2.49 0.44 0.13", "O 107 (In2Zn2) 2.67 0.10 0.14", "O 145 (InZn3) 2.72 0.35 0.03", "O 112 (Zn4) 2.76 -0.35 -0.01", "O 80 (InZn3) 2.96 0.59 0.02", "O 87 (Zn4) 3.06 0.12 0.04", "O 99 (Zn4) 3.06 0.17 0.07", "O 118 (Zn4) 3.09 0.07 0.08", "O 105 (InZn2) 3.16 -0.48 -0.07", "Zn 44 (4 O) 3.32 0.52 0.04", "Zn 41 (4 O) 3.37 0.01 0.04", "O 72 (InZn3) 3.59 -0.08 -0.01", "Zn 40 (4 O) 3.67 0.07 -0.11", "Zn 25 (4 O) 3.68 0.34 0.16", "Zn 22 (4 O) 3.69 0.25 0.07", "Zn 27 (4 O) 3.69 -0.06 -0.12", "Zn 19 (4 O) 3.70 -0.22 -0.12", "O 76 (InZn3) 3.93 0.02 0.00", "Zn 14 (4 O) 3.94 -0.15 -0.04"]}, "initial-state_shifts_in_r²SCAN_of_the_cell's_77_O": {"mean_change_from_the_perfect_film_of_the_11_within_4_Å_eV": 0.0, "greatest_eV": {"here": 0.65, "at_the_same_sites_in_the_perfect_film": 0.75}, "number_over_+0.8_eV": {"here": 0, "at_the_same_sites_in_the_perfect_film": 0}}, "rough_addition_to_the_shifts_beside_the_defect_if_it_were_alone,_with_no_background_or_free_carriers,_as_a_point_charge_in_the_film's_calculated_static_permittivity_eV": -0.23, "mean_seconds_for_one_hole_on_16_vCPUs,_with_the_last_two_starting_from_r²SCAN's_orbitals": {"the start in PBEsol": 140, "r²SCAN": 231, "LAK": 409, "HSE06": 1621}, "run_times": ["r²SCAN ground state, with core levels and field gradients, in VASP, 2 runs (150 atoms): 271 to 383 s each on 16 vCPUs (AMD EPYC).", "single points with a core hole in r²SCAN, then LAK, then HSE06, in VASP, 3 runs (150 atoms): 1,913 to 2,979 s each on 16 vCPUs (AMD EPYC).", "LAK ground state, with core levels and field gradients, in VASP (150 atoms): 478 s on 16 vCPUs (AMD EPYC).", "HSE06 ground state, with core levels and field gradients, in VASP (150 atoms): 2,062 s on 16 vCPUs (AMD EPYC)."]}